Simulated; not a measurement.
{"film": "amorphous In–Mg oxide (In:Mg = 5:1)", "defect": "an oxygen vacancy", "series": "Oxygen vacancies in amorphous In–Mg oxide (In:Mg = 5:1), from site to site", "method": "Plane-wave PAW DFT in our DFT code, at the one k-point (¼, ¼, ¼) and at the film's own fixed lattice. r²SCAN found the structures, with the middle of a smooth cutoff at 330 eV in the searches and then at 540 eV. HSE06, DD-PBE0 and HISS are single points at those structures, at 510 eV. DD-PBE0 has 1/ε∞ = 0.254 of exact exchange, by the film's calculated ε∞, and HISS is a double range-separated hybrid. An even number of electrons was relaxed without spin, and then tested for a lower magnetic state in r²SCAN, but in the hybrids only at saddles with a narrow gap. \"HSE06, relaxed\" is no single point, but has each structure converged again in HSE06. At each charge DFT relaxed starting structures about the site, and for a full shell that stayed there a learned potential proposed more. The lowest form at the site was taken, which needn't be the lowest in the cell. Where hops were searched, it then settled, step by step, into any lower minimum that it reaches with its electrons kept, either over less than 0.2 eV or, if that minimum is no hop away, by a way no higher than its lowest hop. Values are for the settled form unless they say otherwise. A vacancy lies at that O site of the perfect film which is left over when all O are matched to those by the least movement, so it can move while trapped electrons stay on some of the same metals. An ionised one often settles at another site, and its main level then includes that move. Annealing, which wasn't done, would let an ionised one find lower sites and the glass close up further about it, and so raise its levels. Where no other start held two electrons, some moved metals or an O by 1 to 3 Å to make room for them, and how fast such a form arises is unknown. A formation energy has the Fermi level at the conduction edge, counts O from ½O₂ and H from ½H₂ at rest, and has Kumagai and Oba's correction for a charge's images. A level (q/q′) is the Fermi level at which those charges tie. Levels are counted from the same method's conduction edge in the perfect cell, with its atoms at rest, so a negative one is in the gap and a positive one in the band. That edge is at Γ, from a 2×2×2 mesh. Electrons that spread over more than a quarter of the atoms are the band's, and give no value. Atoms' shares and charges, lengths and harmonic wavenumbers are r²SCAN's. A free energy adds the ideal gas and three modes for each atom that comes or goes, and no other change in the film's vibrations or edges. To see whether the glass itself had relaxed, each full shell's form was undone, with any missing O put back in the best of up to 25 holes. A form one hop away wasn't, and may include such a gain. It's the end of one of the lowest few hops, and others may end lower. A metal counts as bonded to O and to H within 2.65 and 2.45 Å for In and 2.65 and 2.45 Å for Mg. A bond to O is broken or made if it passes that by 0.15 Å on both sides. Coordinates are in Å from the O, the vacant site, the H or the middle of two H.", "film's_making": "The film is modelled by 6 cubic and periodic cells of 145 atoms, with no surface and no hydrogen of their own. They're fully oxidised (In at +3, Mg at +2), so no cation dopes them, and they have no carriers. A learned potential cooled each from a melt, at 30 K/ps from 1,900 to 700 K, at no pressure. Its cations began mixed at random, and cells so small can't show whether they would separate. 2 more of this film's cells were dropped for beginning to crystallise. r²SCAN relaxed the cells to zero pressure, though a cube keeps a shear stress, mostly of 1 to 2 GPa, and aged them: it put a vacancy (neutral, and +2) or a proton at each O, or a hydride beside each metal atom, relaxed, undid that and relaxed again, and kept forms that were over 0.04 eV lower with no O–O or metal–metal bond. A wider search can still find lower ones. A sputtered or ALD film isn't made so, and its structure may differ.", "known_errors": "A random sample of defects was repeated, across some tens of amorphous oxides of In or Sn with various other cations. At the same structures, 34 r²SCAN levels differed in VASP by 0.03 eV, and 70 formation energies by 0.05 (root mean squares; 2 and 4% of the gap). From each method's conduction edge, 136 levels lay on average 0.53 eV higher in r²SCAN than in the RPA with G₀W₀'s edge, and 0.38 higher in HSE06 (20 and 14% of G₀W₀'s gap). DD-PBE0's and HISS's differed from the RPA's by 2 and 4% of it (root mean squares), though their gaps are 19 and 23% wider. None of those was a one-electron level, or that of a hydroxyl's own search. The following tests are of the same methods in amorphous In–Ga–Zn oxides, and not in this film. At 34 sites r²SCAN's search was repeated with twice the effort and another seed. Of their 60 forms, 49 kept their energy within 0.05 eV. Seven came out lower, by up to 0.4 eV (about 30% of r²SCAN's gap), and four higher, by up to 0.75. Forms in five compositions were relaxed again in cells eight times as large, in r²SCAN at the lower cutoff and with no new search. Some bare vacancies then gave their electrons to the band, and fell by 0.4 to 1.5 eV (30% of r²SCAN's gap or more), so the small cell can hold forms that a film wouldn't. They were all three neutral ones whose filled level lay within 0.3 eV of the conduction edge, three of 13 from there to 0.7, and seven of nine at +1 within 0.6, but none of 13 deeper forms. With electrons kept at the defect, 39 levels moved by 0.05 eV (root mean square; 4% of that gap), and 81 formation energies by 0.06, but 20 others, in which more than five atoms move over 0.5 Å, by 0.18 (15%). Where the ionised vacancy barely stays at its site, how far it settles depends on the search. ", "lab_check": "Nothing that this method gives for defects in this film has been checked against measurements. Against six measured amorphous oxides with Sn or Mg, HSE06's gaps were on average 31% too narrow, and HISS's and DD-PBE0's 12 and 15% off (root mean squares). What follows is of the same method in oxides of In, Ga and Zn alone. We found no measured thermodynamic level or formation energy of this defect in an amorphous film, so those and their trends with composition are unchecked. In crystalline ZnO, each method makes the vacancy deep, with no stable +1 charge, as is observed. Its filled level's depth there was 32% (1.0 eV) less than its absorption peak's energy in HSE06, which misses our bar of 0.8 eV, and 9 to 11% less in DD-PBE0 and HISS. With no bar set, 53 neutral vacancies' filled levels in amorphous InGaZnO₄ were compared with the mean optical depths of states in two sorts of transistor, which were put down to vacancies only by comparison with DFT. On average HSE06's were 17 and 31% too shallow, DD-PBE0's 36 and 13% too deep, and HISS's within 15%. HSE06's gap of amorphous InGaZnO₄ is 21% under measured ones, and DD-PBE0's and HISS's are 8 to 9% over.", "cell": {"atoms": "In50 Mg10 O85", "side_Å": 12.37, "film's_density_g/cm³": 6.47}, "site": "cell 2, site 100 (In2), an O that was chosen at random, apart from its cell's others, but its defect then led to a lower form of the cell, in which it needn't be a typical one", "that_O_in_the_perfect_film": {"its_metals_(and_how_many_O_each_has)": "In at 2.00 Å (4 O), In at 2.05 Å (5 O)", "Bader_charge_e": -1.24, "electron's_potential_energy_over_the_mean_at_O_eV": 0.29, "atoms_within_3.5_Å_xyz": "O 0.00 0.00 0.00; In -0.83 1.82 0.05; In -1.05 -1.74 0.24; O 0.55 -2.75 1.22; O 2.01 -1.85 -1.43; O 2.83 0.20 1.22; In 2.38 -1.83 0.85; In 0.91 -0.83 -2.90; O -1.11 -0.45 -2.93; O 0.13 1.99 2.53; In 1.97 2.04 1.58; O -1.03 2.48 -2.00; O -3.00 -1.59 -0.59"}, "cell's_gap_eV": {"r²SCAN": 1.36, "HSE06": 2.25, "DD-PBE0": 2.98, "HISS": 3.14, "HSE06, relaxed": 2.31}, "calculated_static_permittivity_in_the_correction": 14.6, "charges": [{"charge": "+2", "starting_structures": "28, of which 4 went to another place or bonding", "film's_change": {"furthest_move": "O by 1.54 Å", "move_over_0.5_Å": "11 O, 5 In and 1 Mg", "bonds_broken": "10 In–O and 2 Mg–O", "bonds_made": "13 In–O and 2 Mg–O"}, "atoms_within_3.5_Å_xyz": "O -1.00 -0.59 -1.84; In -1.29 -1.83 0.06; O 0.43 -2.10 1.10; O 2.68 0.11 1.26; O -2.47 1.78 0.26; O 2.04 -1.85 -1.49; In 0.84 -0.87 -2.91; O 0.00 2.02 2.43; In 1.96 2.04 1.40; O 1.11 2.99 -0.28; In -2.45 1.04 -1.88; In 2.45 -1.97 0.92; In -1.04 3.26 -0.12", "formation_energy_eV": {"r²SCAN": 2.05, "HSE06": 2.3, "DD-PBE0": 2.95, "HISS": 3.45}, "of_which_the_images'_correction_in_r²SCAN_eV": 0.3, "a_lower_form_one_hop_away": {"hop": "the vacancy moves", "barrier_in_r²SCAN_eV": 0.8, "formation_energy_eV": {"r²SCAN": 1.46, "HSE06": 1.75, "DD-PBE0": 2.4, "HISS": 2.92, "HSE06, relaxed": 1.85}}}, {"charge": "+1", "starting_structures": "5, of which 2 gave electrons to the conduction band", "trapped_electrons": {"of_the_highest_filled_level": "In with 3 O has 31% (and gains 0.46 e), In with 4 O has 7% (and gains 0.11 e)", "closest_of_those_metals": "In–In at 3.31 Å, against 3.58 in the perfect film"}, "film's_change": {"furthest_move": "O by 1.61 Å", "move_over_0.5_Å": "11 O, 1 Mg and 4 In", "bonds_broken": "9 In–O and 2 Mg–O", "bonds_made": "11 In–O and 2 Mg–O"}, "trapped_electrons'_Kohn–Sham_level_eV": {"r²SCAN": -0.83, "HSE06": -1.36, "DD-PBE0": -2.05, "HISS": -1.97, "HSE06, relaxed": -1.34}, "formation_energy_eV": {"r²SCAN": 2.8, "HSE06": 2.84, "DD-PBE0": 3.18, "HISS": 3.53, "HSE06, relaxed": 2.92}, "of_which_the_images'_correction_in_r²SCAN_eV": 0.08}, {"charge": "0", "starting_structures": "27, of which 2 gave electrons to the conduction band", "trapped_electrons": {"of_the_highest_filled_level": "In with 3 O has 25% (and gains 0.72 e), In with 4 O has 12% (and gains 0.33 e)", "closest_of_those_metals": "In–In at 2.92 Å, against 3.58 in the perfect film"}, "film's_change": {"furthest_move": "O by 1.61 Å", "move_over_0.5_Å": "10 O, 1 Mg and 4 In", "bonds_broken": "9 In–O and 2 Mg–O", "bonds_made": "11 In–O and 2 Mg–O"}, "atoms_within_3.5_Å_xyz": "In -0.75 1.30 -0.28; In -1.26 -1.55 0.06; O 0.62 -2.31 0.41; O 1.01 2.72 -0.21; O 2.60 -0.01 1.42; O -1.09 -0.46 -2.79; In 1.96 1.99 1.53; O -0.02 2.06 2.56; O -2.49 2.17 0.55; O -1.05 2.41 -2.12; In 0.92 -0.86 -3.23", "trapped_electrons'_Kohn–Sham_level_eV": {"r²SCAN": -0.75, "HSE06": -1.32, "DD-PBE0": -2.01, "HISS": -1.89, "HSE06, relaxed": -1.34}, "formation_energy_eV": {"r²SCAN": 2.38, "HSE06": 2.21, "DD-PBE0": 2.22, "HISS": 2.49, "HSE06, relaxed": 2.25}}], "level_(+2/0)_from_the_conduction_edge_eV": {"r²SCAN": 0.16, "HSE06": -0.05, "DD-PBE0": -0.36, "HISS": -0.48}, "that_level_with_the_lower_forms_one_hop_away_eV": {"r²SCAN": 0.46, "HSE06": 0.23, "DD-PBE0": -0.09, "HISS": -0.21, "HSE06, relaxed": 0.2}, "stable_charge_at_the_conduction_edge,_before_any_hop": {"r²SCAN": "+2", "HSE06": "0", "DD-PBE0": "0", "HISS": "0"}, "those_methods_agree_on_it": false, "levels_with_every_charge_at_the_chosen_site_eV": {"(+2/+1)": {"r²SCAN": 0.75, "HSE06": 0.54, "DD-PBE0": 0.23, "HISS": 0.08}, "(+1/0)": {"r²SCAN": -0.42, "HSE06": -0.63, "DD-PBE0": -0.96, "HISS": -1.04, "HSE06, relaxed": -0.68}}, "correlation_energy_U_there,_the_second_electron's_level_less_the_first's_eV": {"r²SCAN": -1.16, "HSE06": -1.17, "DD-PBE0": -1.19, "HISS": -1.11}, "notes": ["Adding this defect and undoing it lowered the cell by 0.32 eV in r²SCAN, so the search began again from the lower cell, in which the chosen O may have moved, and all values are counted from that.", "At charge +2, relaxing in HSE06 led to another structure, with a move of 0.7 Å, so that has no value.", "At charge +2, the film doesn't go back once the defect is undone, but in r²SCAN stays 0.32 eV over where it began.", "At charge 0, the film doesn't go back once the defect is undone, but in r²SCAN stays 0.20 eV over where it began.", "In HSE06, the other charge is the stable one after that hop."], "note_on_the_runs": "A run of rough relaxations has up to four, with the time of all and the steps of the longest.", "run_times": ["rough r²SCAN relaxations of a search, in our DFT code, 102 runs (144 to 145 atoms): 41 to 2,430 s each on 4 vCPUs (AMD EPYC, Intel Xeon).", "relaxations with a learned potential, and not DFT, 6 runs (144 atoms): 4 to 8 s each on one shared H100.", "r²SCAN relaxation and single point, in our DFT code, 8 runs (144 to 145 atoms): 281 to 570 s each on 8 vCPUs (Intel Xeon).", "single points in HSE06, DD-PBE0, HISS, with the search for lower states, in our DFT code, 4 runs (144 to 145 atoms): 35 to 159 s each on one H100.", "HSE06 relaxation and single point, in our DFT code, 4 runs (144 to 145 atoms): 20 to 57 s each on one H100.", "the molecule O₂ in each method, in our DFT code (2 atoms): 59 s on one H200.", "r²SCAN force constants by finite differences, in our DFT code (145 atoms): 322 s on 8 vCPUs (Intel Xeon).", "single points in r²SCAN, HSE06, DD-PBE0, HISS, with the search for lower states, in our DFT code (145 atoms): 100 s on one H100.", "single points in HSE06, with the search for lower states, in our DFT code (145 atoms): 51 s on one H100."]}